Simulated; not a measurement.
{"formula": "Ni3In2S2", "space_group": "R-3m", "property": "orbital make-up of the electronic states", "method": {"name": "r²SCAN, with Löwdin's projections of the states", "program": "our DFT code", "known_error": "In our tests on 61 crystals, our DFT code and VASP agreed within 0.05 eV on a centre and 1 point on a share nine times in ten, but another choice of orbitals often changes a share by 10 to 60% of itself, and typically moves a centre by 0.1 eV, or by 0.3 for an early metal's d and 0.7 for a metal's p."}, "notes": ["Our DFT code projects the states on free atoms' orbitals, made orthogonal by Löwdin's method, and our own script averages over energy, so counts and shares are approximate.", "A shell's centre is the mean energy of the middle 80% of its filled states, over all its element's atoms, and its marks are the means around their 10% and 90% points. Its count includes its share of the bonds, so a formally empty shell has one too.", "Energies are from the Fermi level, and states are counted down to −12 eV, or −17 for In 5s, In 5p and S 3p. A shell may have gaps between its marks, so its centre is a mean and needn't be a level. Weight in a distant band can pull a mark far out, and the centre too.", "Densities of states are of both spins, and are converged to about 5%, except beside narrow peaks and in dips. Those at the Fermi level are averaged over about 0.1 eV, so beside a steep edge they take in its tail.", "The rest of the states lies in shells that aren't named, such as most elements' outer s, or in no orbital, as between the atoms. Most metals' empty p shells aren't projected on, so their neighbours' counts and shares take in part of that weight.", "These states are calculated without spin–orbit coupling, which would split In 5p."], "structure": {"cell": {"a": 5.375, "c": 13.487}, "sites": [["Ni", "9d", 0.5, 0, 0.5], ["In", "3a", 0, 0, 0], ["In", "3b", 0, 0, 0.5], ["S", "6c", 0, 0, 0.2769]], "relaxed_in": "r²SCAN", "starting_structure": "a calculated one from the Materials Project"}, "values": {"filled_shells": {"Ni 3d": {"electrons_per_atom": 8.8, "centre_eV": -2.24, "lower_mark_eV": -4.3, "upper_mark_eV": -1.0}, "In 5s": {"electrons_per_atom": 1.4, "centre_eV": -5.68, "lower_mark_eV": -7.9, "upper_mark_eV": -1.9}, "In 5p": {"electrons_per_atom": 1.9, "centre_eV": null, "lower_mark_eV": null, "upper_mark_eV": -1.1}, "S 3p": {"electrons_per_atom": 4.5, "centre_eV": -4.81, "lower_mark_eV": -7.3, "upper_mark_eV": -1.6}}, "states_at_the_fermi_level_per_eV_per_atom": 0.42, "mean_states_per_eV_per_atom_in_ranges_from_the_fermi_level": {"−1.5 to 0 eV": 0.76, "−0.3 to 0 eV": 0.47, "0 to 0.3 eV": 0.39, "0 to 1.5 eV": 0.31}, "shares_at_the_fermi_level_percent": {"Ni 3d": 57, "S 3p": 19, "In 5s": 12, "In 5p": 8, "the rest": 4}, "states_at_the_fermi_level_per_eV_per_atom_of_its_element": {"Ni 3d": 0.56, "In 5s": 0.17, "In 5p": 0.12, "S 3p": 0.28}}, "ground_state": {"method": "r²SCAN", "program": "our DFT code", "energy_above_hull_meV_per_atom": 0, "magnetic_order": "none"}, "notes_on_the_results": {"notes": ["Part of In 5p lies far down, among the s bands, which pull its lower mark down to −10.6 eV, and can pull its centre too, which comes out at −3.95 eV, so neither is given as a value.", "Within 1.5 eV of the Fermi level the density of states, per eV and atom and averaged over about 0.1 eV, is highest (1.83) at −1.45 eV. Within 1.5 eV of the Fermi level it is lowest (0.21) at +1.30 eV."]}, "run_times": {"this_property": ["Our DFT code, r²SCAN single point with density of states (7 atoms, 8×8×8 k-mesh, 15×15×15 k-mesh for the density of states): 19 s on 16 vCPUs (AMD EPYC)."]}}